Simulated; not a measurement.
{"material": "amorphous Ta₀.₆Si₀.₄O₂.₃ on Si", "family": "amorphous insulators on silicon, germanium and other cubic channels", "design": {"channel": "Si", "host": "Ta", "guest": "Si", "share": 0.4, "nitrogen": 0}, "what": "one periodic stack of amorphous Ta₀.₆Si₀.₄O₂.₃ and Si(001), with two interfaces", "formula": "Ta20O92Si101", "method": "A stack is periodic, with two abrupt interfaces on Si(001), and has no native oxide, interlayer, hydrogen or fixed charge. The insulator has just enough extra anions to take the electrons of the faces' cut bonds. The insulator was melted and quenched between the faces by the learned potential PET-MAD, with every mass set to 25 u, under restraints that keep the channel whole, its back bonds free of anions, the anions apart and the film unpolarised. Then r²SCAN relaxed it for up to about eight steps at one k-point, with the channel's inner planes held, and lined up the two sides by the potentials at their atoms. The insulator's edges are medians over 6 cells of the glass alone, which PET-MAD quenched and r²SCAN relaxed. They are from PBE0 with 1/ε∞ of exact exchange, in one snapshot of PET-MAD's zero-point and 300 K vibrations. The channel's edges are HSE06's at r²SCAN's lattice, with the valence edge raised as spin–orbit coupling raises r²SCAN's. The code is our DFT code, but for the channel's lattice and spin–orbit shift and the glass's ε∞, which are VASP's.", "check_against_measurements": {"summary": "This method failed its check, against internal photoemission from one group on 12 channels and photoemission from seven groups on silicon. Between channels, a change in the insulator's conduction edge over the channel's valence edge was 0.68 eV off (root mean square), where 0.5 was allowed and predicting no change gives 0.70. A change of insulator was 0.69 eV off for electrons, against 0.64, and 0.87 for holes, against 0.92. Without silica, both were about twice as far off as predicting no change. Against internal photoemission, the conduction edges of insulators other than silica lay 0.5 eV too low on silicon, on average, and 0.5 eV too high on germanium. Barriers for holes were 0.7 eV too high on average, and Al₂O₃'s and HfO₂'s on silicon 0.9 to 2.3 eV too high. Nine of the alloy channels weren't compared, SiGe among them. The channel's gap, which the barrier for electrons subtracts, is unchecked, as are the density, the permittivity and the bonds.", "properties": {}}, "caveats": ["The potential feels no long-range field, and it sets where the ions near the interface end up, and so the interface's dipole. Melting eight pairs again in r²SCAN moved their mean barriers by up to 0.7 eV, and the standard errors leave that out.", "A stack has a gap if r²SCAN gives it over 0.3 eV at its one k-point. The others are averaged in, and the mean is unsound if they are the majority.", "By our own rule, a cell is partly crystallised if its cations' strongest Bragg peak is over half a perfect crystal's. Glassy ones have 0.15 to 0.4 of it, and some lie between.", "The hybrid's gaps of these glasses can miss those of real films by about 2 eV either way. Silica's is 9.9 eV against a measured 8.9 (Afanas'ev and Stesmans, 2000)."], "against_photoemission": "This very pair wasn't compared. In the check's Ta₂O₅ on Si, the barrier for holes is 0.53 eV above one group's measured value. This design may miss by another amount.", "this_stack": {"electron_barrier_ev": 0.668, "hole_barrier_ev": 4.596, "r2scan_gap_at_one_k_point_ev": 0.292}, "mean_of_all_stacks": {"electron_barrier_ev": 0.923, "hole_barrier_ev": 4.34, "percent_with_a_gap": 60.0}, "partly_crystallised": false, "strongest_bragg_peak_of_the_cations": 0.297, "mean_atom_of_the_channel_faces": {"bonds_to_insulator_anions": 2.062, "bonds_to_insulator_cations": 0.0, "bonds_along_the_face": 0.0, "share_with_under_four_bonds": 0.0}, "largest_force_left_ev_angstrom": 0.147, "quench_ps": 13.8, "structure_from_learned_potential": {"lattice_angstrom": [[10.88, 0.0, 0.0], [0.0, 10.88, 0.0], [0.0, 0.0, 31.55]], "sites_fractional": [["Si", 0.9953, 0.9953, 0.4368], ["Si", 0.2873, 0.3043, 0.4373], ["Si", 0.9765, 0.4745, 0.428], ["Si", 0.2765, 0.7705, 0.4329], ["Si", 0.4699, 0.9846, 0.4331], ["Si", 0.7835, 0.2634, 0.4255], ["Si", 0.54, 0.4595, 0.4463], ["Si", 0.6845, 0.7107, 0.4316], ["Si", 0.1308, 0.377, 0.389], ["Si", 0.3686, 0.136, 0.3933], ["Si", 0.1242, 0.8733, 0.3923], ["Si", 0.3663, 0.6372, 0.3842], ["Si", 0.6309, 0.3679, 0.3871], ["Si", 0.8848, 0.1155, 0.3869], ["Si", 0.6123, 0.8748, 0.3891], ["Si", 0.8593, 0.6242, 0.3921], ["Si", 0.0063, 0.2482, 0.3452], ["Si", 0.2468, 0.0037, 0.3478], ["Si", 0.9955, 0.7483, 0.3483], ["Si", 0.2491, 0.5018, 0.3446], ["Si", 0.4981, 0.2464, 0.3461], ["Si", 0.7475, 0.9967, 0.3461], ["Si", 0.4983, 0.7512, 0.3433], ["Si", 0.7483, 0.5003, 0.3446], ["Si", 0.125, 0.125, 0.3017], ["Si", 0.375, 0.375, 0.3017], ["Si", 0.125, 0.625, 0.3017], ["Si", 0.375, 0.875, 0.3017], ["Si", 0.625, 0.125, 0.3017], ["Si", 0.875, 0.375, 0.3017], ["Si", 0.625, 0.625, 0.3017], ["Si", 0.875, 0.875, 0.3017], ["Si", 0.0, 0.0, 0.2586], ["Si", 0.25, 0.25, 0.2586], ["Si", 0.0, 0.5, 0.2586], ["Si", 0.25, 0.75, 0.2586], ["Si", 0.5, 0.0, 0.2586], ["Si", 0.75, 0.25, 0.2586], ["Si", 0.5, 0.5, 0.2586], ["Si", 0.75, 0.75, 0.2586], ["Si", 0.125, 0.375, 0.2155], ["Si", 0.375, 0.125, 0.2155], ["Si", 0.125, 0.875, 0.2155], ["Si", 0.375, 0.625, 0.2155], ["Si", 0.625, 0.375, 0.2155], ["Si", 0.875, 0.125, 0.2155], ["Si", 0.625, 0.875, 0.2155], ["Si", 0.875, 0.625, 0.2155], ["Si", 0.0, 0.25, 0.1724], ["Si", 0.25, 0.0, 0.1724], ["Si", 0.0, 0.75, 0.1724], ["Si", 0.25, 0.5, 0.1724], ["Si", 0.5, 0.25, 0.1724], ["Si", 0.75, 0.0, 0.1724], ["Si", 0.5, 0.75, 0.1724], ["Si", 0.75, 0.5, 0.1724], ["Si", 0.125, 0.125, 0.1293], ["Si", 0.375, 0.375, 0.1293], ["Si", 0.125, 0.625, 0.1293], ["Si", 0.375, 0.875, 0.1293], ["Si", 0.625, 0.125, 0.1293], ["Si", 0.875, 0.375, 0.1293], ["Si", 0.625, 0.625, 0.1293], ["Si", 0.875, 0.875, 0.1293], ["Si", 0.0026, 0.0022, 0.083], ["Si", 0.2484, 0.2471, 0.083], ["Si", 0.9916, 0.5043, 0.0852], ["Si", 0.2429, 0.7589, 0.0876], ["Si", 0.4913, 0.0063, 0.0878], ["Si", 0.7447, 0.2599, 0.0867], ["Si", 0.4959, 0.4985, 0.0881], ["Si", 0.7534, 0.7516, 0.0874], ["Si", 0.1152, 0.377, 0.0433], ["Si", 0.3713, 0.1136, 0.0374], ["Si", 0.1356, 0.8796, 0.0373], ["Si", 0.366, 0.6255, 0.05], ["Si", 0.6138, 0.3789, 0.0422], ["Si", 0.8708, 0.138, 0.0449], ["Si", 0.623, 0.8812, 0.0504], ["Si", 0.8701, 0.6338, 0.0396], ["Si", 0.9991, 0.2482, 0.9974], ["Si", 0.3036, 0.9473, 0.988], ["Si", 0.0246, 0.7365, 0.9971], ["Si", 0.2249, 0.5262, 0.0062], ["Si", 0.5168, 0.2255, 0.999], ["Si", 0.7232, 0.0261, 0.0089], ["Si", 0.5029, 0.745, 0.0127], ["Si", 0.7029, 0.5397, 0.0023], ["Si", 0.3456, 0.3608, 0.9347], ["Si", 0.7336, 0.6362, 0.6926], ["O", 0.6577, 0.5445, 0.6602], ["O", 0.4106, 0.6674, 0.6218], ["O", 0.9365, 0.5881, 0.9102], ["O", 0.0139, 0.243, 0.5298], ["O", 0.6512, 0.7399, 0.8757], ["O", 0.0622, 0.0633, 0.6136], ["O", 0.4108, 0.8385, 0.9865], ["O", 0.2733, 0.8759, 0.5951], ["Ta", 0.9452, 0.6047, 0.7667], ["Ta", 0.6316, 0.9084, 0.8529], ["O", 0.2726, 0.8164, 0.6733], ["O", 0.1308, 0.2715, 0.7629], ["O", 0.2941, 0.0544, 0.6577], ["O", 0.5857, 0.4403, 0.5721], ["O", 0.2672, 0.6414, 0.8074], ["O", 0.2225, 0.2843, 0.9223], ["O", 0.9177, 0.6537, 0.6054], ["Ta", 0.0359, 0.7084, 0.8748], ["O", 0.7981, 0.3638, 0.5416], ["Si", 0.337, 0.0229, 0.7835], ["O", 0.8889, 0.2162, 0.8053], ["O", 0.719, 0.9629, 0.9009], ["O", 0.3763, 0.7125, 0.7428], ["O", 0.5944, 0.7825, 0.8024], ["Ta", 0.8833, 0.0672, 0.6343], ["O", 0.7955, 0.9469, 0.6081], ["O", 0.9857, 0.8011, 0.9521], ["O", 0.4495, 0.4053, 0.6412], ["Ta", 0.8789, 0.925, 0.9219], ["O", 0.9126, 0.9135, 0.4704], ["O", 0.3179, 0.4672, 0.7505], ["O", 0.3606, 0.7314, 0.8805], ["O", 0.1374, 0.8454, 0.8813], ["O", 0.1744, 0.6577, 0.6193], ["Si", 0.3176, 0.9477, 0.6925], ["O", 0.8804, 0.3668, 0.4444], ["O", 0.8804, 0.0283, 0.7573], ["O", 0.8457, 0.5664, 0.7153], ["Ta", 0.8517, 0.4477, 0.9107], ["O", 0.7284, 0.4807, 0.8713], ["O", 0.1103, 0.1791, 0.8542], ["O", 0.8767, 0.2143, 0.6007], ["O", 0.6247, 0.6866, 0.7235], ["O", 0.6825, 0.1683, 0.7529], ["O", 0.7232, 0.1922, 0.4659], ["O", 0.5229, 0.0519, 0.4763], ["Ta", 0.397, 0.2405, 0.6517], ["O", 0.9107, 0.7801, 0.7468], ["O", 0.9705, 0.4498, 0.792], ["O", 0.7257, 0.001, 0.5159], ["Ta", 0.7903, 0.7659, 0.6001], ["O", 0.6069, 0.2123, 0.5357], ["O", 0.0141, 0.6791, 0.8186], ["O", 0.2797, 0.9592, 0.8251], ["O", 0.395, 0.4098, 0.449], ["O", 0.3383, 0.1726, 0.7868], ["Si", 0.7919, 0.1179, 0.7857], ["Si", 0.1248, 0.1738, 0.5043], ["O", 0.1684, 0.5927, 0.8885], ["O", 0.9626, 0.0668, 0.9086], ["Si", 0.2647, 0.6116, 0.7577], ["O", 0.4541, 0.2759, 0.9551], ["O", 0.7512, 0.4736, 0.9591], ["O", 0.8063, 0.9463, 0.9766], ["Ta", 0.0663, 0.583, 0.5803], ["O", 0.1923, 0.0819, 0.5384], ["O", 0.962, 0.9582, 0.6755], ["Ta", 0.3096, 0.8878, 0.8807], ["O", 0.9445, 0.3183, 0.9529], ["O", 0.7803, 0.7626, 0.6672], ["O", 0.3157, 0.1988, 0.6002], ["O", 0.9685, 0.3439, 0.8777], ["O", 0.2238, 0.7026, 0.4758], ["O", 0.7627, 0.0925, 0.6778], ["Ta", 0.0653, 0.2159, 0.9108], ["Si", 0.7979, 0.8779, 0.5005], ["O", 0.1208, 0.6155, 0.743], ["Ta", 0.5388, 0.5441, 0.6172], ["Si", 0.2868, 0.7548, 0.6265], ["Ta", 0.523, 0.8098, 0.748], ["O", 0.6061, 0.4185, 0.4907], ["O", 0.0356, 0.6855, 0.5322], ["Ta", 0.5956, 0.0898, 0.7069], ["O", 0.2251, 0.2666, 0.4835], ["O", 0.6446, 0.6831, 0.593], ["Si", 0.6419, 0.113, 0.4984], ["O", 0.0862, 0.1519, 0.9716], ["O", 0.6, 0.6466, 0.9899], ["O", 0.3924, 0.4366, 0.8946], ["O", 0.3074, 0.4605, 0.9705], ["O", 0.7132, 0.7776, 0.477], ["O", 0.4917, 0.5505, 0.83], ["O", 0.5754, 0.6078, 0.4433], ["Ta", 0.8483, 0.9071, 0.7171], ["O", 0.9986, 0.4224, 0.5854], ["O", 0.0719, 0.0922, 0.4661], ["O", 0.6693, 0.9262, 0.7273], ["Ta", 0.6486, 0.6102, 0.8363], ["Ta", 0.3003, 0.5384, 0.8548], ["O", 0.469, 0.9372, 0.698], ["Si", 0.1314, 0.6124, 0.5], ["Ta", 0.047, 0.3058, 0.8151], ["O", 0.7179, 0.0296, 0.8192], ["Ta", 0.2936, 0.2951, 0.7448], ["O", 0.8903, 0.8125, 0.8765], ["O", 0.4761, 0.9696, 0.7771], ["O", 0.4816, 0.9569, 0.8716], ["O", 0.2637, 0.9834, 0.739], ["O", 0.4494, 0.2067, 0.7159], ["O", 0.1908, 0.5308, 0.5388], ["Si", 0.65, 0.3572, 0.5344], ["O", 0.8319, 0.8094, 0.5445], ["O", 0.2567, 0.2899, 0.6866], ["O", 0.6255, 0.1246, 0.9873], ["O", 0.3729, 0.8771, 0.4493], ["Si", 0.9221, 0.3093, 0.5634], ["O", 0.285, 0.9673, 0.937], ["O", 0.5471, 0.1467, 0.6505], ["O", 0.2002, 0.4094, 0.8325], ["Ta", 0.2212, 0.0472, 0.5963], ["O", 0.0499, 0.5286, 0.4693], ["O", 0.1253, 0.6261, 0.9873], ["O", 0.7794, 0.6083, 0.7968]]}, "structure_after_r2scan": {"lattice_angstrom": [[10.88, 0.0, 0.0], [0.0, 10.88, 0.0], [0.0, 0.0, 31.55]], "sites_fractional": [["Si", 0.003, 0.9883, 0.4346], ["Si", 0.2884, 0.2946, 0.4362], ["Si", 0.9788, 0.4717, 0.4258], ["Si", 0.2862, 0.758, 0.4283], ["Si", 0.4746, 0.9765, 0.4306], ["Si", 0.7868, 0.2594, 0.4231], ["Si", 0.5333, 0.4663, 0.4402], ["Si", 0.696, 0.7125, 0.4296], ["Si", 0.1362, 0.3766, 0.388], ["Si", 0.3707, 0.1301, 0.3923], ["Si", 0.1297, 0.8657, 0.3911], ["Si", 0.3927, 0.6076, 0.3895], ["Si", 0.634, 0.3646, 0.386], ["Si", 0.89, 0.111, 0.3859], ["Si", 0.6152, 0.8697, 0.3866], ["Si", 0.8645, 0.623, 0.3904], ["Si", 0.0081, 0.2488, 0.3449], ["Si", 0.247, 0.0018, 0.3469], ["Si", 0.997, 0.7478, 0.3469], ["Si", 0.2538, 0.5061, 0.3446], ["Si", 0.4982, 0.2456, 0.3455], ["Si", 0.7486, 0.996, 0.3453], ["Si", 0.4935, 0.7444, 0.3435], ["Si", 0.7485, 0.4997, 0.344], ["Si", 0.125, 0.125, 0.3017], ["Si", 0.375, 0.375, 0.3017], ["Si", 0.125, 0.625, 0.3017], ["Si", 0.375, 0.875, 0.3017], ["Si", 0.625, 0.125, 0.3017], ["Si", 0.875, 0.375, 0.3017], ["Si", 0.625, 0.625, 0.3017], ["Si", 0.875, 0.875, 0.3017], ["Si", 0.0, 0.0, 0.2586], ["Si", 0.25, 0.25, 0.2586], ["Si", 0.0, 0.5, 0.2586], ["Si", 0.25, 0.75, 0.2586], ["Si", 0.5, 0.0, 0.2586], ["Si", 0.75, 0.25, 0.2586], ["Si", 0.5, 0.5, 0.2586], ["Si", 0.75, 0.75, 0.2586], ["Si", 0.125, 0.375, 0.2155], ["Si", 0.375, 0.125, 0.2155], ["Si", 0.125, 0.875, 0.2155], ["Si", 0.375, 0.625, 0.2155], ["Si", 0.625, 0.375, 0.2155], ["Si", 0.875, 0.125, 0.2155], ["Si", 0.625, 0.875, 0.2155], ["Si", 0.875, 0.625, 0.2155], ["Si", 0.0, 0.25, 0.1724], ["Si", 0.25, 0.0, 0.1724], ["Si", 0.0, 0.75, 0.1724], ["Si", 0.25, 0.5, 0.1724], ["Si", 0.5, 0.25, 0.1724], ["Si", 0.75, 0.0, 0.1724], ["Si", 0.5, 0.75, 0.1724], ["Si", 0.75, 0.5, 0.1724], ["Si", 0.125, 0.125, 0.1293], ["Si", 0.375, 0.375, 0.1293], ["Si", 0.125, 0.625, 0.1293], ["Si", 0.375, 0.875, 0.1293], ["Si", 0.625, 0.125, 0.1293], ["Si", 0.875, 0.375, 0.1293], ["Si", 0.625, 0.625, 0.1293], ["Si", 0.875, 0.875, 0.1293], ["Si", 0.0065, 0.0001, 0.0828], ["Si", 0.2519, 0.2435, 0.0826], ["Si", 0.9947, 0.5022, 0.0849], ["Si", 0.2462, 0.7562, 0.087], ["Si", 0.4954, 0.0021, 0.0872], ["Si", 0.7471, 0.2584, 0.0867], ["Si", 0.4986, 0.4957, 0.0877], ["Si", 0.7561, 0.7499, 0.0868], ["Si", 0.1216, 0.376, 0.0429], ["Si", 0.378, 0.1104, 0.0358], ["Si", 0.1401, 0.8767, 0.0353], ["Si", 0.3715, 0.6247, 0.0494], ["Si", 0.6185, 0.3769, 0.0412], ["Si", 0.8752, 0.137, 0.0451], ["Si", 0.6273, 0.8786, 0.0489], ["Si", 0.8747, 0.6322, 0.0384], ["Si", 0.0048, 0.2468, 0.9986], ["Si", 0.3118, 0.9426, 0.9866], ["Si", 0.033, 0.7299, 0.9957], ["Si", 0.2331, 0.5237, 0.0055], ["Si", 0.5267, 0.2205, 0.9981], ["Si", 0.7313, 0.0237, 0.0085], ["Si", 0.5083, 0.7418, 0.0109], ["Si", 0.7079, 0.5384, 0.0016], ["Si", 0.3564, 0.3587, 0.935], ["Si", 0.7498, 0.6256, 0.6907], ["O", 0.6754, 0.5329, 0.6582], ["O", 0.4218, 0.6533, 0.6199], ["O", 0.9402, 0.5833, 0.9068], ["O", 0.0148, 0.2282, 0.5279], ["O", 0.6699, 0.7273, 0.874], ["O", 0.0805, 0.0593, 0.6142], ["O", 0.4176, 0.8324, 0.9827], ["O", 0.286, 0.8634, 0.5933], ["Ta", 0.9581, 0.5954, 0.7661], ["Ta", 0.6537, 0.8974, 0.8545], ["O", 0.2809, 0.7999, 0.6712], ["O", 0.1404, 0.2652, 0.7619], ["O", 0.3122, 0.0382, 0.657], ["O", 0.5924, 0.4376, 0.5684], ["O", 0.2791, 0.6341, 0.8067], ["O", 0.2324, 0.2838, 0.9222], ["O", 0.93, 0.6478, 0.603], ["Ta", 0.043, 0.7083, 0.8749], ["O", 0.7999, 0.3514, 0.5384], ["Si", 0.358, 0.0154, 0.7801], ["O", 0.9059, 0.2077, 0.8057], ["O", 0.7288, 0.9568, 0.9037], ["O", 0.3889, 0.7006, 0.7414], ["O", 0.5988, 0.7811, 0.8013], ["Ta", 0.898, 0.0593, 0.6348], ["O", 0.817, 0.9386, 0.6068], ["O", 0.9998, 0.7915, 0.9482], ["O", 0.4724, 0.3878, 0.6406], ["Ta", 0.8922, 0.9234, 0.923], ["O", 0.9195, 0.9108, 0.4692], ["O", 0.3297, 0.4593, 0.7491], ["O", 0.3731, 0.7208, 0.8804], ["O", 0.1552, 0.8395, 0.8758], ["O", 0.1869, 0.643, 0.6162], ["Si", 0.3331, 0.9281, 0.6906], ["O", 0.8838, 0.3631, 0.4421], ["O", 0.8993, 0.0184, 0.7571], ["O", 0.8611, 0.5566, 0.7143], ["Ta", 0.86, 0.4407, 0.9107], ["O", 0.7377, 0.4642, 0.8693], ["O", 0.1246, 0.1747, 0.8548], ["O", 0.8848, 0.2041, 0.5996], ["O", 0.639, 0.6723, 0.7222], ["O", 0.7018, 0.1555, 0.7537], ["O", 0.7272, 0.1865, 0.4634], ["O", 0.5297, 0.042, 0.474], ["Ta", 0.4158, 0.226, 0.6526], ["O", 0.9253, 0.7703, 0.745], ["O", 0.9819, 0.4417, 0.7909], ["O", 0.7335, 0.0019, 0.5156], ["Ta", 0.803, 0.7585, 0.5982], ["O", 0.6055, 0.2095, 0.5322], ["O", 0.0196, 0.6718, 0.8191], ["O", 0.313, 0.9399, 0.8209], ["O", 0.3987, 0.3899, 0.4499], ["O", 0.344, 0.1625, 0.7862], ["Si", 0.8131, 0.1068, 0.7868], ["Si", 0.1301, 0.1634, 0.5034], ["O", 0.1768, 0.5909, 0.8877], ["O", 0.9725, 0.0652, 0.908], ["Si", 0.2773, 0.6025, 0.7573], ["O", 0.4647, 0.2721, 0.9538], ["O", 0.7595, 0.4747, 0.9576], ["O", 0.8232, 0.9447, 0.9775], ["Ta", 0.0764, 0.5707, 0.5772], ["O", 0.2019, 0.0755, 0.5381], ["O", 0.9801, 0.9456, 0.674], ["Ta", 0.3266, 0.8797, 0.8793], ["O", 0.9526, 0.3154, 0.9525], ["O", 0.794, 0.7531, 0.666], ["O", 0.3382, 0.1839, 0.6003], ["O", 0.9828, 0.3404, 0.8773], ["O", 0.2283, 0.6959, 0.4723], ["O", 0.7799, 0.0709, 0.6792], ["Ta", 0.0755, 0.214, 0.9122], ["Si", 0.804, 0.879, 0.4992], ["O", 0.1328, 0.6067, 0.7428], ["Ta", 0.5538, 0.5342, 0.6154], ["Si", 0.2976, 0.7409, 0.6241], ["Ta", 0.5394, 0.7943, 0.7459], ["O", 0.6049, 0.4154, 0.4859], ["O", 0.0462, 0.681, 0.5315], ["Ta", 0.6034, 0.0735, 0.7128], ["O", 0.2253, 0.2593, 0.4825], ["O", 0.6563, 0.6746, 0.5925], ["Si", 0.6455, 0.1088, 0.4961], ["O", 0.093, 0.1518, 0.9718], ["O", 0.6048, 0.6437, 0.9872], ["O", 0.4022, 0.4316, 0.8935], ["O", 0.3184, 0.4614, 0.9693], ["O", 0.7175, 0.7856, 0.4743], ["O", 0.5036, 0.5432, 0.8281], ["O", 0.6015, 0.6058, 0.4451], ["Ta", 0.8656, 0.9003, 0.716], ["O", 0.0012, 0.4128, 0.5812], ["O", 0.0829, 0.0804, 0.4647], ["O", 0.6859, 0.9101, 0.7271], ["Ta", 0.6623, 0.5951, 0.8359], ["Ta", 0.3119, 0.5384, 0.8557], ["O", 0.4834, 0.9099, 0.695], ["Si", 0.1358, 0.6085, 0.4969], ["Ta", 0.0648, 0.3002, 0.8164], ["O", 0.7387, 0.0163, 0.8196], ["Ta", 0.3033, 0.2869, 0.7442], ["O", 0.9021, 0.819, 0.8741], ["O", 0.5027, 0.984, 0.7675], ["O", 0.501, 0.9454, 0.8703], ["O", 0.2824, 0.9673, 0.7373], ["O", 0.4614, 0.1972, 0.7177], ["O", 0.195, 0.5207, 0.5343], ["Si", 0.6508, 0.3537, 0.5287], ["O", 0.8374, 0.8032, 0.5423], ["O", 0.2716, 0.2772, 0.6858], ["O", 0.6358, 0.1208, 0.9846], ["O", 0.3772, 0.8693, 0.446], ["Si", 0.9234, 0.2979, 0.5608], ["O", 0.2957, 0.9621, 0.9341], ["O", 0.5634, 0.1291, 0.6551], ["O", 0.2094, 0.4059, 0.832], ["Ta", 0.2367, 0.037, 0.5953], ["O", 0.0442, 0.5302, 0.4679], ["O", 0.1328, 0.62, 0.9844], ["O", 0.7875, 0.6005, 0.795]]}, "definitions": "The barrier for holes is the channel's valence edge less the insulator's, and that for electrons is the insulator's conduction edge less the channel's. By our own rule, the glass's valence edge passes over one filled level for every 20 anions, which in oxides usually puts it 0.2 to 0.7 eV under the highest, and with nitrogen can put it further. Its conduction edge passes over up to as many empty levels that are spread over fewer than ten atoms.", "run_times": ["r²SCAN and HSE06 on the channel's crystal in our DFT code (8 atoms): 26 s on 16 vCPUs (Intel Xeon).", "melt, quench and vibrations of the glass with PET-MAD, 6 runs (99 atoms): 1,942 to 2,043 s each on 4 vCPUs (AMD EPYC).", "r²SCAN relaxation of the glass in our DFT code, 6 runs (99 atoms): 217 to 488 s each on 16 vCPUs (AMD EPYC, Intel Xeon).", "levels of the glass in our DFT code, once with HSE06 and twice with dielectric-dependent PBE0, 6 runs (99 atoms): 219 to 528 s each on 16 vCPUs (AMD EPYC, Intel Xeon).", "melt and quench of the insulator on the channel with PET-MAD, 10 runs (213 atoms): 507 to 1,088 s each on 16 vCPUs (AMD EPYC, Intel Xeon).", "r²SCAN relaxation of the stack in our DFT code, 10 runs (213 atoms): 96 to 219 s each on 16 vCPUs (AMD EPYC, Intel Xeon)."]}